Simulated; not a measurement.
{"material": "amorphous SiO₂/largely crystalline HfO₂ with an oxide layer of 75% Nb and 25% Ac", "family": "dipole layers between amorphous silica and largely crystalline hafnia", "design": {"dopant": "Ac", "codopant": "Nb", "share": 75}, "added_cations_1e14_per_cm2": {"Ac": 1.81, "Nb": 5.44}, "method": "Learned potentials made this structure. NEP89 quenched the two films, and PET-MAD relaxed them, and then, with every mass set to 25 u, melted the middle of the stack at 5000 K, held it at 3200 K for 4.5 ps, cooled it to 1400 K in 9 ps and then to 100 K, and relaxed it. r²SCAN at 500 eV (PAW, Γ point, dipole correction) then relaxed it for up to 12 steps, towards 0.12 eV/Å. Atoms tagged 0 stayed where the potentials put them, and those tagged 2 moved as one body. The undoped stacks' and crystalline oxides' values were calculated beforehand in the DFT code, with the same PAW files. A threshold shift is the vacuum step of a blank, which is the same stack with a layer of HfO₂, less this stack's.", "check_against_measurements": "This method missed its check: for six elements, differences between mean shifts were 0.32 V off, where 0.25 was allowed and predicting no change gives 0.44. That supports a large change's direction, and not its size. The other quantities are unchecked. No measured shift was compared for Ac. No measured shift was compared for Nb.", "limits": "There is no silicon channel, gate metal or fixed charge, and the layer was put at the interface by hand. The potentials have no explicit long-range electrostatics. PET-MAD's energies favour large dipoles more than r²SCAN's do, so it probably exaggerates differences between layers. The slab's free faces can set its gap. The melt's height is fixed by an assumed volume for each oxide, which the added thickness mostly repeats.", "note": "This is one small glass. Its step scatters from glass to glass by 0.6 to 1.2 V, depending on the layer, so only the mean of many is a prediction. A state's shares are as the DFT code divides it among the atoms, and another division would give other shares.", "zero_of_the_shifts": "The blank only adds HfO₂ to HfO₂, which should shift nothing, yet its vacuum step lies 0.26 ± 0.05 V from that of the stack with no layer, for an unknown cause. So the zero of these shifts is unsure by about that much, and those from the blank were mostly more negative than the measured ones. This layer's mean shift is negative from the blank and positive from the stack with no layer, so the calculation doesn't show which way it moves a threshold.", "threshold_shift_of_all_cells_V": {"mean": -0.181, "standard_error": 0.074, "cells": 128, "mean_from_the_stack_with_no_layer": 0.084}, "r2SCAN": {"vacuum_step_hafnia_less_silica_eV": -1.64, "slab_gap_eV": 3.371, "highest_filled_state_shares": {"O": 0.95, "Si": 0.03, "Hf": 0.0, "Nb": 0.01, "Ac": 0.02}, "lowest_empty_state_shares": {"O": 0.3, "Si": 0.01, "Hf": 0.02, "Nb": 0.67, "Ac": 0.0}, "threshold_shift_V": 0.345, "largest_force_left_eV_per_angstrom": 0.08, "dopants": {"Ac": {"effective_coordination_number": 5.4, "oxygen_bond_angstrom": 2.514, "share_of_its_oxygens_on_Si": 0.25, "share_of_its_oxygens_on_Hf": 0.67}, "Nb": {"effective_coordination_number": 4.48, "oxygen_bond_angstrom": 1.905, "share_of_its_oxygens_on_Si": 0.27, "share_of_its_oxygens_on_Hf": 0.62}}, "Si_O_Si_bridges": 42, "oxygens_on_one_Si": 12, "O_O_bonds": 0}, "structure_from_the_learned_potentials": {"cell_angstrom": [10.5, 10.5, 30.0], "elements": "O O Si O O O O Si O O O Si O O O Si O Si Si O O O O O O O Si O Si Si O O O Si O O Si O Si O Si O O O O Si O O Si O Si O O O O Si O O Si O O Si Si O O Si Si O Si Si O O O O Hf O O O O O O O O O Hf Hf O Hf Hf O O Hf O Hf O O O Hf O Hf Hf O O O O O O Hf Hf O O O Hf Hf O O Hf O Hf O O Hf O O O Hf O O O O Hf Hf O Hf O O O Hf O O O O Hf Hf O Nb O Ac O O Nb O Nb O O O O O Nb Ac O O O O O Nb O O Nb O", "tags": "10001001100001100100101100100110101011111001100111110011100001001111001122121112221222121112211211212121222122111212121122221221111222112111212111111111111111111111111111", "positions_angstrom": [[6.33, 9.006, 10.086], [10.329, 9.98, 5.63], [3.38, 1.358, 6.333], [6.757, 5.049, 8.526], [2.663, 7.086, 10.608], [6.169, 8.656, 5.829], [4.841, 9.188, 8.012], [2.29, 8.692, 10.622], [3.674, 5.274, 12.537], [3.032, 5.545, 5.404], [8.821, 7.913, 5.705], [7.364, 7.682, 6.373], [7.902, 3.769, 6.558], [8.396, 2.49, 12.113], [3.643, 1.962, 10.856], [0.332, 0.782, 6.448], [10.494, 8.426, 7.738], [4.296, 2.037, 9.352], [10.331, 9.633, 8.827], [9.469, 2.91, 8.554], [9.083, 4.57, 10.638], [4.723, 3.605, 9.154], [4.996, 5.976, 10.342], [5.442, 0.868, 9.456], [10.488, 4.592, 6.849], [1.016, 7.548, 5.439], [10.159, 3.659, 9.833], [3.54, 8.05, 6.067], [9.413, 3.357, 6.993], [3.925, 6.456, 11.452], [10.419, 0.933, 12.858], [0.295, 0.471, 8.051], [0.244, 2.608, 10.916], [10.304, 8.426, 6.108], [4.473, 7.727, 12.356], [1.853, 0.997, 6.012], [9.816, 10.144, 13.573], [9.778, 6.645, 12.877], [3.942, 1.901, 12.487], [6.145, 3.336, 17.041], [10.031, 2.389, 12.364], [9.912, 2.078, 6.126], [6.963, 6.157, 6.069], [6.557, 3.969, 10.931], [0.854, 4.626, 9.323], [3.625, 4.202, 6.17], [1.872, 6.428, 7.57], [2.008, 9.0, 12.182], [7.725, 8.427, 9.49], [3.645, 9.518, 10.225], [5.76, 4.679, 9.741], [0.968, 9.217, 9.898], [3.558, 1.579, 7.94], [3.666, 2.724, 5.481], [7.85, 4.815, 13.082], [5.06, 9.789, 9.469], [3.704, 0.374, 13.077], [4.324, 0.111, 5.866], [2.386, 6.914, 6.086], [5.187, 4.408, 6.538], [7.48, 7.823, 7.972], [8.673, 7.66, 12.271], [4.714, 9.126, 6.41], [2.556, 3.998, 7.394], [9.357, 9.13, 12.43], [7.965, 4.037, 11.689], [3.043, 4.359, 13.743], [2.786, 2.879, 13.139], [6.7, 4.818, 6.915], [1.29, 4.928, 7.806], [7.301, 7.699, 13.173], [8.82, 9.645, 9.374], [6.38, 5.816, 24.531], [1.13, 8.57, 22.771], [2.514, 3.364, 19.424], [1.122, 5.843, 22.579], [4.798, 6.734, 18.62], [3.178, 1.487, 19.783], [8.134, 7.776, 15.792], [4.634, 8.572, 22.759], [4.632, 0.597, 22.574], [6.38, 0.566, 24.527], [9.698, 7.542, 20.76], [2.878, 5.818, 24.525], [9.883, 9.69, 23.068], [8.128, 1.853, 24.164], [2.757, 6.978, 20.514], [8.129, 7.102, 24.161], [1.356, 0.466, 20.422], [9.967, 9.25, 16.976], [4.218, 1.42, 16.401], [4.63, 1.855, 24.158], [4.629, 3.321, 22.768], [4.647, 0.326, 20.461], [8.306, 2.544, 19.492], [9.88, 8.255, 24.596], [7.94, 7.662, 18.678], [7.929, 0.805, 20.418], [6.378, 8.258, 24.583], [4.411, 5.951, 20.475], [4.63, 7.107, 24.152], [10.313, 3.508, 13.477], [6.378, 3.007, 24.592], [2.378, 3.208, 17.347], [1.126, 3.318, 22.768], [9.877, 5.813, 24.531], [8.136, 8.567, 22.771], [9.778, 8.916, 19.17], [9.875, 4.437, 23.061], [9.876, 3.005, 24.589], [8.313, 10.35, 18.656], [9.774, 4.919, 20.897], [8.158, 6.149, 20.461], [2.876, 4.438, 23.061], [9.785, 10.294, 20.841], [2.883, 8.257, 24.582], [4.693, 9.928, 16.61], [9.883, 0.565, 24.54], [10.309, 5.334, 14.244], [6.619, 0.284, 16.468], [2.877, 3.006, 24.588], [2.883, 9.69, 23.057], [8.135, 0.591, 22.583], [4.631, 5.842, 22.576], [9.22, 4.926, 15.968], [1.128, 1.854, 24.16], [2.884, 0.566, 24.525], [4.434, 3.946, 18.746], [6.482, 9.879, 20.878], [6.017, 1.805, 20.04], [9.1, 6.622, 17.089], [6.38, 4.438, 23.062], [8.126, 3.314, 22.768], [1.127, 7.104, 24.16], [3.097, 4.423, 21.002], [6.409, 4.666, 20.772], [8.127, 5.841, 22.579], [0.876, 6.289, 20.404], [5.027, 9.053, 14.738], [2.963, 9.83, 21.03], [1.125, 0.595, 22.579], [0.315, 6.93, 15.809], [6.386, 9.69, 23.057], [6.556, 3.54, 19.079], [9.022, 1.797, 16.56], [1.17, 8.638, 15.924], [2.509, 8.025, 14.584], [6.812, 3.358, 14.578], [8.09, 5.116, 18.592], [1.248, 4.876, 19.065], [3.489, 9.0, 13.356], [1.074, 9.641, 19.06], [6.498, 7.609, 14.9], [4.915, 9.727, 18.708], [2.71, 9.362, 16.735], [5.359, 2.397, 13.055], [10.493, 7.03, 18.487], [5.9, 8.232, 16.898], [5.999, 8.084, 18.848], [9.988, 3.461, 18.063], [0.775, 2.233, 19.681], [0.556, 9.716, 14.557], [8.604, 10.428, 14.612], [4.088, 4.089, 15.057], [8.293, 7.449, 10.681], [4.149, 3.208, 16.762], [1.766, 5.099, 14.339], [6.104, 5.905, 15.088], [8.439, 0.103, 16.546], [6.241, 7.191, 20.586]]}, "structure_after_r2SCAN": {"cell_angstrom": [10.5, 10.5, 30.0], "elements": "O O Si O O O O Si O O O Si O O O Si O Si Si O O O O O O O Si O Si Si O O O Si O O Si O Si O Si O O O O Si O O Si O Si O O O O Si O O Si O O Si Si O O Si Si O Si Si O O O O Hf O O O O O O O O O Hf Hf O Hf Hf O O Hf O Hf O O O Hf O Hf Hf O O O O O O Hf Hf O O O Hf Hf O O Hf O Hf O O Hf O O O Hf O O O O Hf Hf O Hf O O O Hf O O O O Hf Hf O Nb O Ac O O Nb O Nb O O O O O Nb Ac O O O O O Nb O O Nb O", "tags": "10001001100001100100101100100110101011111001100111110011100001001111001122121112221222121112211211212121222122111212121122221221111222112111212111111111111111111111111111", "positions_angstrom": [[6.332, 9.029, 10.08], [10.329, 9.98, 5.63], [3.38, 1.358, 6.333], [6.757, 5.049, 8.526], [2.609, 7.068, 10.497], [6.169, 8.656, 5.829], [4.841, 9.188, 8.012], [2.269, 8.667, 10.573], [3.56, 5.192, 12.354], [3.032, 5.545, 5.404], [8.821, 7.913, 5.705], [7.364, 7.682, 6.373], [7.902, 3.769, 6.558], [8.356, 2.548, 12.054], [3.524, 1.946, 10.806], [0.332, 0.782, 6.448], [10.494, 8.426, 7.738], [4.263, 2.042, 9.355], [10.331, 9.633, 8.827], [9.469, 2.91, 8.554], [9.081, 4.614, 10.587], [4.723, 3.605, 9.154], [4.949, 6.021, 10.258], [5.41, 0.877, 9.486], [10.488, 4.592, 6.849], [1.016, 7.548, 5.439], [10.159, 3.675, 9.821], [3.54, 8.05, 6.067], [9.413, 3.357, 6.993], [3.848, 6.439, 11.367], [10.353, 0.935, 12.803], [0.295, 0.471, 8.051], [0.228, 2.643, 10.922], [10.304, 8.426, 6.108], [4.351, 7.66, 12.356], [1.853, 0.997, 6.012], [9.716, 10.132, 13.448], [9.766, 6.744, 12.755], [3.774, 1.873, 12.447], [5.97, 3.462, 16.896], [9.987, 2.406, 12.352], [9.912, 2.078, 6.126], [6.963, 6.157, 6.069], [6.532, 4.122, 11.001], [0.867, 4.628, 9.322], [3.625, 4.202, 6.17], [1.872, 6.428, 7.57], [1.902, 8.889, 12.126], [7.712, 8.454, 9.458], [3.641, 9.497, 10.244], [5.74, 4.711, 9.736], [0.973, 9.249, 9.871], [3.558, 1.579, 7.94], [3.666, 2.724, 5.481], [8.0, 4.864, 13.091], [5.047, 9.793, 9.475], [3.477, 0.362, 13.048], [4.324, 0.111, 5.866], [2.386, 6.914, 6.086], [5.187, 4.408, 6.538], [7.48, 7.823, 7.972], [8.623, 7.696, 12.154], [4.714, 9.126, 6.41], [2.556, 3.998, 7.394], [9.258, 9.188, 12.25], [7.986, 4.115, 11.665], [2.873, 4.373, 13.595], [2.614, 2.865, 13.066], [6.7, 4.818, 6.915], [1.29, 4.928, 7.806], [7.232, 7.718, 13.021], [8.809, 9.667, 9.343], [6.207, 6.019, 24.341], [0.957, 8.773, 22.58], [2.347, 3.546, 19.26], [0.948, 6.046, 22.389], [4.685, 6.916, 18.419], [3.012, 1.666, 19.594], [8.008, 7.745, 15.618], [4.461, 8.775, 22.568], [4.459, 0.8, 22.384], [6.207, 0.769, 24.336], [9.552, 7.701, 20.574], [2.704, 6.021, 24.335], [9.709, 9.893, 22.878], [7.955, 2.056, 23.973], [2.612, 7.148, 20.287], [7.956, 7.305, 23.97], [1.189, 0.65, 20.231], [9.754, 9.326, 16.798], [4.051, 1.544, 16.304], [4.457, 2.058, 23.967], [4.455, 3.524, 22.578], [4.47, 0.502, 20.26], [8.14, 2.649, 19.25], [9.706, 8.458, 24.405], [7.824, 7.76, 18.53], [7.749, 0.956, 20.218], [6.204, 8.46, 24.392], [4.259, 6.119, 20.256], [4.456, 7.31, 23.962], [10.259, 3.462, 13.512], [6.204, 3.21, 24.402], [2.201, 3.334, 17.199], [0.952, 3.521, 22.577], [9.704, 6.016, 24.341], [7.963, 8.77, 22.58], [9.618, 9.076, 18.992], [9.702, 4.64, 22.87], [9.703, 3.208, 24.398], [8.075, 10.442, 18.467], [9.614, 5.09, 20.733], [8.01, 6.304, 20.279], [2.703, 4.641, 22.87], [9.611, 10.455, 20.654], [2.71, 8.46, 24.392], [4.548, 10.062, 16.44], [9.71, 0.768, 24.35], [10.126, 5.365, 14.103], [6.435, 0.467, 16.19], [2.704, 3.209, 24.398], [2.71, 9.892, 22.867], [7.962, 0.794, 22.392], [4.458, 6.045, 22.385], [9.079, 4.982, 15.856], [0.955, 2.056, 23.97], [2.711, 0.768, 24.334], [4.271, 4.147, 18.592], [6.3, 10.048, 20.699], [5.854, 1.976, 19.875], [8.983, 6.698, 16.958], [6.207, 4.641, 22.872], [7.953, 3.517, 22.578], [0.954, 7.307, 23.969], [2.898, 4.629, 20.823], [6.256, 4.833, 20.596], [7.954, 6.044, 22.389], [0.727, 6.434, 20.184], [4.916, 9.103, 14.619], [2.79, 10.012, 20.839], [0.952, 0.798, 22.389], [0.189, 6.958, 15.685], [6.213, 9.893, 22.867], [6.421, 3.7, 18.904], [8.845, 1.852, 16.286], [1.021, 8.664, 15.878], [2.393, 8.01, 14.572], [6.723, 3.317, 14.49], [7.972, 5.234, 18.422], [1.05, 5.018, 18.85], [3.34, 8.967, 13.323], [0.872, 9.907, 18.805], [6.37, 7.656, 14.718], [4.772, 9.902, 18.519], [2.579, 9.478, 16.586], [5.205, 2.348, 12.99], [10.424, 7.247, 18.313], [5.876, 8.412, 16.75], [5.891, 8.266, 18.675], [9.878, 3.495, 17.801], [0.622, 2.427, 19.571], [0.423, 9.643, 14.434], [8.462, 10.389, 14.443], [3.919, 4.154, 14.91], [8.274, 7.415, 10.579], [3.98, 3.344, 16.628], [1.612, 5.175, 14.131], [5.917, 5.975, 14.897], [8.235, 0.17, 16.346], [6.085, 7.364, 20.411]]}, "run_times": ["melt and quench of 2 cells with the learned potential PET-MAD, 64 runs (170 atoms): 3,037 to 6,193 s each on 4 vCPUs (AMD EPYC, Intel Xeon).", "r²SCAN relaxation, 128 runs (170 atoms): 350 to 2,711 s each on 16 vCPUs (AMD EPYC, Intel Xeon).", "HSE06 single point, 4 runs (170 atoms): 1,071 to 3,193 s each on 16 vCPUs (AMD EPYC, Intel Xeon)."]}